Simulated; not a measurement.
{"formula": "RuI2Br", "space_group": "Amm2", "property": "electric field gradients and quadrupole couplings", "method": {"name": "r²SCAN+rVV10", "program": "dft", "known_error": "In our tests on 74 crystals, 83 quadrupole couplings of various elements lay typically 10% from the measured ones, and within 25% four times in five, though small ones can be far off."}, "notes": ["The gradients are for atoms at rest. Vzz is the tensor's principal value of largest size. A coupling is the size of eQVzz/h, for the isotope's tabulated quadrupole moment Q (Stone, IAEA, INDC(NDS)-0833, 2021). A site's number counts its element's sites in the structure's order.", "Spin–orbit coupling is left out, which can move the gradients at and beside I. In our tests it moved some heavy elements' by next to nothing, and Bi's in Bi₂Se₃ by over half."], "caution": "The crystal's structure or ground state is in some doubt; see the notes after the results.", "structure": {"cell": {"a": 6.085, "b": 11.773, "c": 6.904}, "sites": [["Ru", "4c", 0.278, 0, 0], ["I", "2a", 0, 0, 0.3092], ["I", "2b", 0.5, 0, 0.6707], ["I", "4d", 0, 0.1559, 0.851], ["Br", "4e", 0.5, 0.1548, 0.1514]], "relaxed_in": "r²SCAN+rVV10", "starting_structure": "a calculated one from the Open Quantum Materials Database"}, "values": {"sites": {"Ru": {"Vzz_1e21_V_per_m2": 14.6, "asymmetry": 0.09, "isotope": "101Ru", "quadrupole_coupling_size_MHz": 163, "highest_NQR_line_MHz": 48.7}, "I1": {"Vzz_1e21_V_per_m2": -61.8, "asymmetry": 0.32, "isotope": "127I", "quadrupole_coupling_size_MHz": 1028, "highest_NQR_line_MHz": 303}, "I2": {"Vzz_1e21_V_per_m2": -70.4, "asymmetry": 0.02, "isotope": "127I", "quadrupole_coupling_size_MHz": 1171, "highest_NQR_line_MHz": 351}, "I3": {"Vzz_1e21_V_per_m2": -64.6, "asymmetry": 0.18, "isotope": "127I", "quadrupole_coupling_size_MHz": 1075, "highest_NQR_line_MHz": 321}, "Br": {"Vzz_1e21_V_per_m2": -43.7, "asymmetry": 0.13, "Vzz_axis": "at 90° to its shortest bond (to Ru)", "isotope": "79Br", "quadrupole_coupling_size_MHz": 326, "highest_NQR_line_MHz": 163}}}, "ground_state": {"method": "r²SCAN+rVV10", "program": "dft", "energy_above_hull_meV_per_atom": 7, "magnetic_order": "none"}, "notes_on_the_results": {"notes": ["Among the atoms of Br, Vzz lies along 2 different directions.", "By Löwdin's projections, Br's p orbital along the axis of Vzz holds 1.98 electrons, and the two across it 1.62 each on average. These counts move charge from anions to cations, so they compare only between sites with like neighbours, and to about 0.03 electron. In our tests such counts followed large changes of a gradient, but not always those of about 10%.", "At Ru, I1, I2 and I3, a coarser mesh of k-points may change the gradient by up to a quarter, or by 0.04 × 10²¹ V/m² where it is small.", "The remaining notes are on the crystal's structure and ground state.", "The ground state's bands, in r²SCAN+rVV10, touch or overlap only slightly, and that functional can close a real gap.", "Spin–orbit coupling takes the ground state's density of states at the Fermi level from 0.14 to 0.07 per eV per atom."]}, "run_times": {"this_property": ["r²SCAN+rVV10 single point with electric field gradients, 2 runs (8 atoms): 26 s (768 k-points) and 55 s (1,728 k-points) on 16 vCPUs (Intel Xeon).", "r²SCAN+rVV10 single point (8 atoms, 360 k-points): 28 s on 16 vCPUs (Intel Xeon).", "Together these used 29 vCPU-minutes."]}}